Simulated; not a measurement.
{"formula": "PdP3", "space_group": "Im-3", "property": "surface energy and work function", "of": {"face": "(2 1 1)", "terminations": ["2 Pd, with P at 0.32 Å beneath it as cut", "P, with P at 0.14 Å and P at 0.45 Å beneath it as cut"]}, "method": {"name": "r²SCAN on a slab", "program": "dft", "known_error": "In our r²SCAN tests, work functions were 0.2 eV too low on average and up to 0.7 (37 faces of 16 crystals), and five elements' mean surface energies within 21% of measurement; compounds' are untested."}, "notes": ["The surface stress is rough: in our test on one face of a metal, it went from 0.8 to 1.9 N/m with the mesh and the thickness.", "The cut breaks 12.2 Pd–P (2.44 Å) and 2.4 P–P (2.23 Å) bonds per nm², for the two new faces together.", "The slab's two sides differ, so its energy and stress are their means, and any pair of numbers is in the order of the terminations.", "The slab is bare and stoichiometric. A learned potential (PET-OMat) chose its cut and starting positions, from which r²SCAN relaxed it, with its middle held. A reconstruction may have been missed, and no other thickness was tried."], "structure": {"cell": {"a": 8.181}, "sites": [["Pd", "8c", 0.25, 0.25, 0.25], ["P", "24g", 0, 0.1346, 0.3638]], "relaxed_in": "r²SCAN", "starting_structure": "a calculated one from the Materials Project", "slab": {"atoms": 64, "thickness_A": 13.4, "surface_cell": {"a": 7.08, "b": 11.57, "gamma": 90.0}}}, "values": {"mean_surface_energy_J_per_m2": 0.87, "work_function_eV": [4.59, 5.07], "mean_tensile_surface_stress_averaged_over_directions_N_per_m": 0.7, "outer_atoms_move_out_from_slab_middle_A": [{"Pd": -0.31}, {"P": -0.23}]}, "ground_state": {"method": "r²SCAN", "program": "dft", "energy_above_hull_meV_per_atom": 81, "magnetic_order": "none"}, "notes_on_the_results": {"notes": ["Relaxing forms new P–P bonds of 2.36 Å in place of severed ones.", "Another cut of this face gives 0.89 J/m², as the mean of its two sides."]}, "run_times": {"this_property": ["The learned potential PET-OMat, first guess at the structure, which DFT may not use (16 atoms): 9 s on 4 vCPUs (AMD EPYC).", "The learned potential PET-OMat, screening and relaxations of candidate slabs, 3 runs (at most 112 atoms): from 44 s (1 face) to 3.0 min (9 faces) on 16 vCPUs (AMD EPYC), summing to 5.0 min.", "r²SCAN relaxation in a fixed cell, 4 runs (cell with vacuum): from 47 s (48 atoms, 25 k-points, 5 steps) to 3.0 min (64 atoms, 24 k-points, 8 steps) on 16 vCPUs (AMD EPYC), summing to 8.0 min.", "r²SCAN single point, 7 runs: from 38 s (16 atoms, 784 k-points) to 2.0 min (64 atoms, 40 k-points, cell with vacuum) on 16 vCPUs (AMD EPYC), summing to 9.4 min.", "Together these used 6.0 vCPU-hours.", "These runs were for 4 cuts of its faces together."]}}